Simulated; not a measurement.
{"formula": "C16H8F8I4S2", "space_group": "P-1", "property": "band gap", "method": {"name": "HSE06, without phonons or spin–orbit coupling, but for the values that name the coupling", "program": "dft", "known_error": "In our tests on crystals of molecules or rare-gas atoms, HSE06's gap was 2 to 4.6 eV narrower than our G₀W₀'s and 3.8 narrower than one measured band gap, though 0.3 above one edge of absorption."}, "notes": ["HSE06's band edges were sought on its k-mesh, at points where the ground state's bands lie at or near their edges, and where its own levels pointed to a narrower gap. So a place that symmetry doesn't fix is usually taken from those bands, and is only rough.", "The change that spin–orbit coupling makes to the gap is from HSE06 made self-consistent with it.", "Coordinates of k are in the reciprocal axes of the conventional cell."], "values": {"band_gap_eV": 4.13, "gap_type": "indirect", "valence_top_at": "zone-boundary point k = (0.5, 0.5, 0)", "conduction_bottom_at": "Γ", "least_direct_gap_eV": 4.23, "least_direct_gap_at": "near k = (−0.11, 0.31, 0.22)", "band_gap_with_spin_orbit_eV": 4.11, "least_direct_gap_with_spin_orbit_eV": 4.2}, "structure": {"cell": {"a": 6.364, "b": 8.273, "c": 11.491, "alpha": 65.5, "beta": 91.24, "gamma": 81.39}, "sites": [["C", "2i", 0.0656, 0.2724, 0.0396], ["C", "2i", 0.0874, 0.6763, 0.2008], ["C", "2i", 0.0942, 0.3916, 0.8114], ["C", "2i", 0.1161, 0.7956, 0.9723], ["C", "2i", 0.1699, 0.3644, 0.9334], ["C", "2i", 0.1904, 0.7693, 0.0944], ["C", "2i", 0.2633, 1.0095, 0.4503], ["C", "2i", 0.3348, 0.1834, 0.4348], ["H", "2i", 0.1398, 0.0364, 0.3739], ["H", "2i", 0.1992, 0.2783, 0.439], ["H", "2i", 0.1987, 0.9463, 0.5427], ["H", "2i", 0.4009, 0.2466, 0.3428], ["S", "2i", 0.4719, 0.8445, 0.4371], ["I", "2i", 0.2499, 0.5293, 0.6509], ["I", "2i", 0.2781, 0.9316, 0.8131], ["F", "2i", 0.1433, 0.2529, 0.1549], ["F", "2i", 0.1643, 0.6567, 0.3159], ["F", "2i", 0.3424, 0.4286, 0.9507], ["F", "2i", 0.3607, 0.8363, 0.1117]], "relaxed_in": "r²SCAN+rVV10", "starting_structure": "a measured one from the Crystallography Open Database"}, "ground_state": {"method": "r²SCAN+rVV10", "program": "dft", "energy_above_hull_meV_per_atom": 344, "band_gap_eV": 3.31, "band_gap_with_spin_orbit_eV": 3.29, "magnetic_order": "none"}, "notes_on_the_results": {"notes": ["The remaining notes are on the crystal's structure and ground state.", "Its volume ends 5% smaller than in the measured structure from which it began. The calculation leaves out thermal and zero-point expansion."]}, "run_times": {"this_property": ["HSE06 single point with band energies, 2 runs (38 atoms): 32 s (8 k-points, bands at 1 k-point) and 34 s (12 k-points, bands at 7 k-points) on 16 vCPUs (Intel Xeon).", "HSE06+SOC single point with band energies (38 atoms, 8 k-points, bands at 1 k-point): 1.7 min on 32 vCPUs (Intel Xeon).", "Together these used 71 vCPU-minutes."]}}